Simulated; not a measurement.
{"formula": "CaYCuTeS2", "space_group": "Cmcm", "property": "band gap under pressure", "method": {"name": "r²SCAN, from cells of slightly less and more volume with the shape and atoms relaxed, at 0 K", "program": "dft", "known_error": "In our tests of r²SCAN on nine mostly stiff crystals without moments, the gap's dE/d ln V was on average 1.0 eV from the measured one and its dE/dP 7 meV per GPa, though a soft crystal's error per GPa can be many times that."}, "notes": ["The slopes leave out spin–orbit coupling, which can change them.", "The remaining notes are on the crystal's structure and ground state.", "r²SCAN puts Cu's and Ag's filled d levels too high, so such a compound's gap is typically 0.6 to 1.1 eV too narrow, and can close."], "caution": "Some of these results are doubtful; see the notes after them.", "structure": {"cell": {"a": 3.942, "b": 13.579, "c": 10.979}, "sites": [["Ca", "4c", 0, 0.2062, 0.25], ["Y", "4a", 0, 0, 0], ["Cu", "4c", 0, 0.5173, 0.25], ["Te", "4c", 0, 0.8916, 0.25], ["S", "8f", 0, 0.3774, 0.5851]], "relaxed_in": "r²SCAN", "starting_structure": "a calculated one from the Open Quantum Materials Database"}, "values": {"gap_slope_with_pressure_meV_per_GPa": 17.6, "gap_slope_with_log_volume_eV": -0.77, "least_direct_gap_slope_with_log_volume_eV": -0.77, "hydrostatic_bulk_modulus_GPa": 44.0}, "ground_state": {"method": "r²SCAN", "program": "dft", "energy_above_hull_meV_per_atom": 65, "band_gap_eV": 0.82, "band_gap_with_spin_orbit_eV": 0.78, "magnetic_order": "none"}, "notes_on_the_results": {"notes": ["With 2% less and more volume (steps of 0.02 in ln V), and the shape and atoms relaxed, the pressure changes by +0.92 and −0.84 GPa, which is a bulk modulus of 44.0 GPa. Each 1% of volume changes a by 0.20%, b by 0.44% and c by 0.35%.", "The r²SCAN gap changes by +15 meV when squeezed and by −16 meV when stretched, so dE/d ln V is −0.77 eV and dE/dP is 17.6 meV per GPa.", "The gap stays direct, so the least direct gap has nearly the same slope.", "Its elastic constants didn't settle whether the structure is mechanically stable, and these results are for it with its symmetry kept.", "A slope of under 1 eV in the volume is within the method's error, so even its sign is unsure."]}, "run_times": {"this_property": ["r²SCAN relaxation in a fixed cell, 6 runs (12 atoms, 144 k-points): from 7 s (1 step) to 28 s (5 steps) on 16 vCPUs, summing to 1.9 min.", "r²SCAN single point with band energies, 3 runs (12 atoms, 96 k-points, bands at 31 k-points): 26 s each on 4 vCPUs (Intel Xeon), summing to 78 s.", "Together these used 36 vCPU-minutes."]}}